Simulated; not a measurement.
{"formula": "AgGa3", "space_group": "Pm-3m", "property": "orbital make-up of the electronic states", "method": {"name": "r²SCAN, with Löwdin's projections of the states", "program": "our DFT code", "known_error": "In our tests on 61 crystals, our DFT code and VASP agreed within 0.05 eV on a centre and 1 point on a share nine times in ten, but another choice of orbitals often changes a share by 10 to 60% of itself, and typically moves a centre by 0.1 eV, or by 0.3 for an early metal's d and 0.7 for a metal's p."}, "notes": ["Our DFT code projects the states on free atoms' orbitals, made orthogonal by Löwdin's method, and our own script averages over energy, so counts and shares are approximate.", "A shell's centre is the mean energy of the middle 80% of its filled states, over all its element's atoms, and its marks are the means around their 10% and 90% points. Its count includes its share of the bonds, so a formally empty shell has one too.", "Energies are from the Fermi level, and states are counted down to −12 eV, or −17 for Ga 4s and Ga 4p. A shell may have gaps between its marks, so its centre is a mean and needn't be a level. Weight in a distant band can pull a mark far out, and the centre too.", "Densities of states are of both spins, and are converged to about 5%, except beside narrow peaks and in dips. Those at the Fermi level are averaged over about 0.1 eV, so beside a steep edge they take in its tail.", "The rest of the states lies in shells that aren't named, such as most elements' outer s, or in no orbital, as between the atoms. Most metals' empty p shells aren't projected on, so their neighbours' counts and shares take in part of that weight."], "structure": {"cell": {"a": 4.135}, "sites": [["Ag", "1a", 0, 0, 0], ["Ga", "3c", 0, 0.5, 0.5]], "relaxed_in": "r²SCAN", "starting_structure": "a calculated one from the Alexandria database"}, "values": {"filled_shells": {"Ag 4d": {"electrons_per_atom": 9.7, "centre_eV": -5.25, "lower_mark_eV": -6.2, "upper_mark_eV": -3.7}, "Ga 4s": {"electrons_per_atom": 1.3, "centre_eV": -5.45, "lower_mark_eV": -9.8, "upper_mark_eV": -0.9}, "Ga 4p": {"electrons_per_atom": 1.9, "centre_eV": -4.26, "lower_mark_eV": -8.8, "upper_mark_eV": -0.7}}, "states_at_the_fermi_level_per_eV_per_atom": 0.41, "mean_states_per_eV_per_atom_in_ranges_from_the_fermi_level": {"−1.5 to 0 eV": 0.34, "−0.3 to 0 eV": 0.43, "0 to 0.3 eV": 0.39, "0 to 1.5 eV": 0.34}, "shares_at_the_fermi_level_percent": {"Ga 4p": 60, "Ga 4s": 28, "Ag 4d": 5, "the rest": 8}, "states_at_the_fermi_level_per_eV_per_atom_of_its_element": {"Ag 4d": 0.078, "Ga 4s": 0.15, "Ga 4p": 0.33}}, "ground_state": {"method": "r²SCAN", "program": "our DFT code", "energy_above_hull_meV_per_atom": 147, "magnetic_order": "none"}, "notes_on_the_results": {"notes": ["Within 1.5 eV of the Fermi level the density of states, per eV and atom and averaged over about 0.1 eV, is highest (0.43) at −0.20 eV. Within 1.5 eV of the Fermi level it is lowest (0.27) at +0.60 eV.", "The remaining notes are on the crystal's structure and ground state.", "Another structure of this formula, one from Alexandria in space group Pmm2, lies 66 meV per atom below the crystal."]}, "run_times": {"this_property": ["Our DFT code, r²SCAN single point with density of states (4 atoms, 9×9×9 k-mesh, 16×16×16 k-mesh for the density of states): 10 s on 4 vCPUs (AMD EPYC)."]}}